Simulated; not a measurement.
{"formula": "Ba2Nb15O32", "space_group": "R-3", "property": "surface energy and work function", "of": {"face": "(0 0 0 1)", "terminations": ["Nb, with Ba at 1.01 Å beneath it as cut", "Ba, with 3 O at 0.13 Å beneath it as cut"]}, "method": {"name": "r²SCAN on a slab", "program": "dft", "known_error": "In our r²SCAN tests on four faces of Fe and Ni, work functions were 0.25 to 1.0 eV too low, and Fe's mean surface energy matched measurement; other magnets' are untested."}, "notes": ["The slab was started in the crystal's magnetic order, and no other was tried at the face.", "The surface stress is rough: in our test on one face of a metal, it went from 0.8 to 1.9 N/m with the mesh and the thickness.", "The cut breaks 11.4 Ba–O (2.94 Å) and 5.7 Nb–O (2.00 Å) bonds per nm², for the two new faces together.", "The slab's two sides differ, so its energy and stress are their means, and any pair of numbers is in the order of the terminations.", "The slab is bare and stoichiometric. A learned potential (PET-OMat) chose its cut and starting positions, from which r²SCAN relaxed it, with its middle held. A reconstruction may have been missed, and no other thickness was tried.", "The remaining notes are on the crystal's structure and ground state.", "Without a U, r²SCAN can turn an insulating oxide or halide with moments into a metal.", "r²SCAN can give a metal moments that are too large, or that the real one lacks, and can choose the wrong order."], "caution": "Some of these results are doubtful; see the notes after them.", "structure": {"cell": {"a": 7.805, "c": 35.598}, "sites": [["Ba", "6c", 0, 0, 0.3617], ["Nb", "3a", 0, 0, 0], ["Nb", "6c", 0, 0, 0.1393], ["Nb", "18f", 0.0234, 0.2167, 0.533], ["Nb", "18f", 0.0685, 0.4786, 0.4004], ["O", "6c", 0, 0, 0.238], ["O", "18f", 0.014, 0.2175, 0.0321], ["O", "18f", 0.0311, 0.2329, 0.4316], ["O", "18f", 0.0577, 0.2343, 0.2934], ["O", "18f", 0.0622, 0.2353, 0.8959], ["O", "18f", 0.0703, 0.2396, 0.1668]], "relaxed_in": "r²SCAN", "starting_structure": "a calculated one from the Materials Project", "slab": {"atoms": 49, "thickness_A": 11.9, "surface_cell": {"a": 7.8, "b": 7.8, "gamma": 120.0}}}, "values": {"mean_surface_energy_J_per_m2": 1.27, "work_function_eV": null, "mean_tensile_surface_stress_averaged_over_directions_N_per_m": -1.0, "outer_atoms_move_out_from_slab_middle_A": [{"Nb": -0.6}, {"Ba": -0.07}]}, "ground_state": {"method": "r²SCAN", "program": "dft", "energy_above_hull_meV_per_atom": 0, "magnetic_order": "ferromagnetic"}, "notes_on_the_results": {"notes": ["The crystal has next to no gap, but the slab has one of 0.41 eV, and its Fermi level is taken at the middle of that. So its levels are unreliable, and aren't given as values.", "By its gap, even the slab's middle seems to have lost the crystal's carriers. So the surface energy and stress may depend on the slab's thickness, and needn't be a thick crystal's.", "The remaining notes are on the crystal's structure and ground state.", "The ground state's Fermi level lies less than 0.1 eV above a gap of about 1.1 eV, with 1 electron between them for every 49 atoms."]}, "run_times": {"this_property": ["The learned potential PET-OMat, first guess at the structure, which DFT may not use (49 atoms): 11 s on 4 vCPUs (AMD EPYC).", "The learned potential PET-OMat, screening and relaxations of candidate slabs, 5 runs: from 9 s (at most 96 atoms) to 7.9 min (at most 168 atoms, 9 faces) on 16 vCPUs, summing to 12 min.", "r²SCAN relaxation in a fixed cell, 4 runs (spin-polarised, cell with vacuum): from 5.8 min (49 atoms, 25 k-points, 7 steps) to 3.5 h (98 atoms, 15 k-points, 13 steps) on 16 vCPUs (AMD EPYC), summing to 9.0 h.", "r²SCAN single point, 6 runs (spin-polarised): from 5.2 min (49 atoms, 294 k-points) to 35 min (98 atoms, 35 k-points, cell with vacuum) on 32 vCPUs (AMD EPYC), summing to 1.7 h.", "r²SCAN single point (49 atoms, 49 k-points, spin-polarised, cell with vacuum): 3.3 min on 16 vCPUs (Intel Xeon).", "r²SCAN single point with band energies (49 atoms, 49 k-points, bands at 8 k-points, spin-polarised, cell with vacuum): 3.8 min on 16 vCPUs (AMD EPYC).", "r²SCAN single point with band energies (98 atoms, 35 k-points, bands at 17 k-points, spin-polarised, cell with vacuum): 47 min on 32 vCPUs (AMD EPYC).", "Together these used 230 vCPU-hours.", "These runs were for 4 cuts of its faces together."]}}